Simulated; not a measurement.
{"material": "Au(111) on Ta-ended Ta₂B(001) (CuAl₂ structure)", "family": "metal films on borides", "design": {"metal": "Au(111)", "substrate": "Ta2B(001):Ta"}, "interface": "Au(111) on Ta-ended Ta₂B(001) (CuAl₂ structure)", "metal_structure": "fcc", "model": "A clean film on a clean face, at 0 K. It is strained to a common cell with at least six of its atoms to a layer, and never to a smaller one or a multiple of that, even where the two lattices match, so it usually meets the face at many different sites. The work of adhesion is the work to part them, or twice the metal's surface energy if that is less. The contact angle follows from it by the Young–Dupré equation.", "method": "r²SCAN+rVV10 with PAW at 450 eV, in the DFT code. The learned potential PET-MAD searched for the face's reconstruction and the film's placing, and DFT relaxed the lowest that it found, with the ceramic's lower half held and the film's outer layers rigid. There is no dipole correction. Each material's crystal and surface energy, and an insulator's band edges, were calculated once beforehand, and aren't among this design's timed runs.", "check_against_measurements": {"summary": "The work of adhesion was compared with published wetting, mostly read at second hand (Samsonov 1973, Passerone 2006 and 2007, and others). Nearly all is of liquid drops, whose works were divided by 0.78, the median ratio of the liquids' measured tensions to the calculated surface energies. On 18 pairs, changes were 1.21 J/m² off, against 1.36 for predicting none. All 18 were calculated to wet fully, though 13 were measured at over 90°, perhaps on oxidised faces. Each value is then twice the metal's surface energy, whatever the substrate. With one disputed pair, Cu on TiB₂, the method is no better than predicting no change. The height is unchecked. Those pairs are all on TiB₂, ZrB₂ and HfB₂, so the other borides are unchecked, as are films of Sb, Bi and compounds.", "properties": {"work of adhesion": {"bar": "missed, with an error in a change of 1.21 J/m² where at most 0.45 was allowed, and 55% of signs right where 80% were needed", "least_change_taken_as_resolved": "1.3 J/m²"}}}, "warnings": ["This face's ending names its highest atoms, or an ionic crystal's highest cation, which needn't make up its whole outer plane."], "caution": "Some of these results are doubtful; see the notes after them.", "work_of_adhesion_J_per_m2": 2.45, "work_to_part_J_per_m2": 4.09, "work_to_part_before_sides_relax_J_per_m2": 4.3, "work_to_part_by_PET_MAD_J_per_m2": 3.35, "given_back_as_sides_relax_J_per_m2": {"film": 0.18, "ceramic": 0.03}, "contact_angle_degrees": 0, "metal_surface_energy_J_per_m2": 1.22, "ceramic_surface_energy_mean_of_both_faces_J_per_m2": 3.34, "first_layer_above_highest_ceramic_atom_angstrom": 2.28, "first_layer_to_nearest_ceramic_atom": {"Au–Ta": {"least_angstrom": 2.71, "mean_angstrom": 2.77, "film_atoms": 14, "film_atoms_near_the_least": 14, "near_means_within_angstrom": 0.35}, "Au–B": {"least_angstrom": 3.21, "mean_angstrom": 3.87, "film_atoms": 14, "film_atoms_near_the_least": 3, "near_means_within_angstrom": 0.35}}, "in_the_top_angstrom_of_a_cell_of_the_bare_face": "4 Ta", "area_angstrom2": 100.1, "film_principal_strains": [0.0331, -0.0497], "angle_as_laid_between_film_shortest_in_plane_bond_and_face_shortest_repeat_degrees": 0.0, "k_mesh": [5, 2, 1], "crystals": ["Ta₂B is indexed in I4/mcm, with a = 5.775 Å, c = 4.853 Å, as DFT relaxed it. It started from the Crystallography Open Database's entry 1511330, which PET-MAD relaxed first."], "structure_relaxed_by_PET_MAD": {"cell_angstrom": [[5.775, 0.0, 0.0], [0.0, 17.326, 0.0], [0.0, 0.0, 28.651]], "elements": ["Ta", "Ta", "Ta", "Ta", "Ta", "Ta", "Ta", "Ta", "Ta", "Ta", "Ta", "Ta", "B", "B", "B", "B", "B", "B", "Ta", "Ta", "Ta", "Ta", "Ta", "Ta", "Ta", "Ta", "Ta", "Ta", "Ta", "Ta", "B", "B", "B", "B", "B", "B", "Ta", "Ta", "Ta", "Ta", "Ta", "Ta", "Ta", "Ta", "Ta", "Ta", "Ta", "Ta", "B", "B", "B", "B", "B", "B", "Ta", "Ta", "Ta", "Ta", "Ta", "Ta", "Ta", "Ta", "Ta", "Ta", "Ta", "Ta", "B", "B", "B", "B", "B", "B", "Au", "Au", "Au", "Au", "Au", "Au", "Au", "Au", "Au", "Au", "Au", "Au", "Au", "Au", "Au", "Au", "Au", "Au", "Au", "Au", "Au", "Au", "Au", "Au", "Au", "Au", "Au", "Au", "Au", "Au", "Au", "Au", "Au", "Au", "Au", "Au", "Au", "Au", "Au", "Au", "Au", "Au", "Au", "Au", "Au", "Au", "Au", "Au", "Au", "Au", "Au", "Au", "Au", "Au", "Au", "Au"], "positions_angstrom": [[4.814, 15.449, 13.454], [4.823, 3.904, 13.455], [4.8, 9.682, 13.441], [0.945, 13.419, 13.443], [0.948, 1.876, 13.458], [0.988, 7.646, 13.447], [1.915, 16.306, 13.466], [1.884, 4.79, 13.468], [1.904, 10.564, 13.423], [3.883, 12.551, 13.464], [3.851, 0.978, 13.463], [3.851, 6.78, 13.408], [2.889, 14.44, 12.281], [2.887, 2.882, 12.304], [2.886, 8.666, 12.165], [-0.001, 17.323, 12.26], [0.004, 5.765, 12.174], [-0.009, 11.562, 12.16], [1.928, 12.532, 11.026], [1.92, 0.97, 11.037], [1.922, 6.735, 11.021], [4.793, 13.488, 11.028], [4.803, 1.917, 11.036], [4.815, 7.7, 11.019], [3.854, 16.357, 11.03], [3.844, 4.793, 11.033], [3.849, 10.591, 11.021], [0.972, 15.41, 11.032], [0.979, 3.838, 11.035], [0.962, 9.629, 11.021], [0.001, -0.0, 9.842], [-0.002, 5.762, 9.888], [0.001, 11.56, 9.89], [2.884, 14.444, 9.819], [2.888, 2.88, 9.82], [2.888, 8.662, 9.876], [4.812, 15.401, 8.572], [4.812, 3.85, 8.572], [4.812, 9.626, 8.572], [0.963, 13.475, 8.572], [0.963, 1.925, 8.572], [0.963, 7.7, 8.572], [1.925, 16.363, 8.572], [1.925, 4.812, 8.572], [1.925, 10.588, 8.572], [3.85, 12.513, 8.572], [3.85, 0.963, 8.572], [3.85, 6.738, 8.572], [2.888, 14.438, 7.351], [2.888, 2.888, 7.351], [2.888, 8.663, 7.351], [5.775, 17.325, 7.35], [5.775, 5.775, 7.35], [5.775, 11.55, 7.35], [1.92, 12.518, 6.147], [1.92, 0.968, 6.147], [1.92, 6.743, 6.147], [4.807, 13.47, 6.148], [4.807, 1.92, 6.148], [4.807, 7.695, 6.148], [3.855, 16.358, 6.148], [3.855, 4.808, 6.148], [3.855, 10.583, 6.148], [0.967, 15.405, 6.148], [0.967, 3.854, 6.148], [0.967, 9.63, 6.148], [5.775, 17.325, 5.5], [5.775, 5.774, 5.5], [5.775, 11.55, 5.5], [2.887, 14.438, 5.5], [2.887, 2.888, 5.5], [2.887, 8.663, 5.5], [6.642, 3.626, 15.823], [9.433, 3.714, 15.898], [8.258, 6.17, 15.861], [5.82, 8.672, 15.848], [11.214, 5.998, 15.477], [8.709, 8.734, 15.334], [5.984, 11.382, 15.452], [4.939, 13.845, 15.799], [8.896, 11.357, 15.872], [7.874, 13.889, 15.842], [6.383, 16.246, 15.87], [5.115, 1.359, 15.867], [9.345, 16.269, 15.812], [8.001, 1.258, 15.837], [3.677, 2.215, 18.359], [6.565, 2.218, 18.346], [5.309, 4.721, 18.27], [4.082, 7.191, 18.147], [8.185, 4.711, 18.343], [6.947, 7.196, 18.233], [5.734, 9.689, 18.377], [4.555, 12.14, 18.247], [8.615, 9.623, 18.198], [7.423, 12.11, 18.261], [6.23, 14.592, 18.332], [4.954, 17.067, 18.338], [9.122, 14.608, 18.336], [7.843, 17.067, 18.338], [3.531, 0.608, 20.783], [6.419, 0.608, 20.783], [5.181, 3.083, 20.783], [3.944, 5.558, 20.783], [8.069, 3.083, 20.783], [6.831, 5.558, 20.783], [5.594, 8.033, 20.783], [4.356, 10.508, 20.783], [8.481, 8.033, 20.783], [7.244, 10.508, 20.783], [6.006, 12.983, 20.783], [4.769, 15.458, 20.783], [8.894, 12.983, 20.783], [7.656, 15.458, 20.783], [3.806, 3.908, 23.151], [6.694, 3.908, 23.151], [5.456, 6.383, 23.151], [4.219, 8.858, 23.151], [8.344, 6.383, 23.151], [7.106, 8.858, 23.151], [5.869, 11.333, 23.151], [4.631, 13.808, 23.151], [8.756, 11.333, 23.151], [7.519, 13.808, 23.151], [6.281, 16.283, 23.151], [5.044, 1.433, 23.151], [9.169, 16.283, 23.151], [7.931, 1.433, 23.151]]}, "structure_relaxed_by_DFT": {"cell_angstrom": [[5.775, 0.0, 0.0], [0.0, 17.326, 0.0], [0.0, 0.0, 28.651]], "elements": ["Ta", "Ta", "Ta", "Ta", "Ta", "Ta", "Ta", "Ta", "Ta", "Ta", "Ta", "Ta", "B", "B", "B", "B", "B", "B", "Ta", "Ta", "Ta", "Ta", "Ta", "Ta", "Ta", "Ta", "Ta", "Ta", "Ta", "Ta", "B", "B", "B", "B", "B", "B", "Ta", "Ta", "Ta", "Ta", "Ta", "Ta", "Ta", "Ta", "Ta", "Ta", "Ta", "Ta", "B", "B", "B", "B", "B", "B", "Ta", "Ta", "Ta", "Ta", "Ta", "Ta", "Ta", "Ta", "Ta", "Ta", "Ta", "Ta", "B", "B", "B", "B", "B", "B", "Au", "Au", "Au", "Au", "Au", "Au", "Au", "Au", "Au", "Au", "Au", "Au", "Au", "Au", "Au", "Au", "Au", "Au", "Au", "Au", "Au", "Au", "Au", "Au", "Au", "Au", "Au", "Au", "Au", "Au", "Au", "Au", "Au", "Au", "Au", "Au", "Au", "Au", "Au", "Au", "Au", "Au", "Au", "Au", "Au", "Au", "Au", "Au", "Au", "Au", "Au", "Au", "Au", "Au", "Au", "Au"], "positions_angstrom": [[4.83, 15.422, 13.395], [4.84, 3.869, 13.393], [4.79, 9.658, 13.404], [0.921, 13.426, 13.394], [0.952, 1.902, 13.394], [0.994, 7.668, 13.4], [1.929, 16.343, 13.4], [1.903, 4.793, 13.398], [1.925, 10.564, 13.38], [3.886, 12.532, 13.418], [3.849, 0.951, 13.403], [3.816, 6.778, 13.365], [2.888, 14.435, 12.273], [2.891, 2.881, 12.278], [2.883, 8.669, 12.142], [0.003, 17.323, 12.242], [0.005, 5.77, 12.21], [-0.011, 11.55, 12.186], [1.932, 12.513, 10.979], [1.932, 0.958, 10.975], [1.93, 6.723, 10.973], [4.811, 13.487, 10.979], [4.812, 1.928, 10.978], [4.827, 7.703, 10.977], [3.844, 16.364, 10.976], [3.845, 4.81, 10.981], [3.84, 10.602, 10.977], [0.962, 15.393, 10.977], [0.964, 3.835, 10.976], [0.945, 9.622, 10.976], [0.0, -0.001, 9.81], [-0.002, 5.768, 9.816], [0.0, 11.556, 9.826], [2.886, 14.439, 9.783], [2.89, 2.885, 9.781], [2.888, 8.663, 9.849], [4.812, 15.401, 8.572], [4.812, 3.85, 8.572], [4.812, 9.626, 8.572], [0.963, 13.475, 8.572], [0.963, 1.925, 8.572], [0.963, 7.7, 8.572], [1.925, 16.363, 8.572], [1.925, 4.812, 8.572], [1.925, 10.588, 8.572], [3.85, 12.513, 8.572], [3.85, 0.963, 8.572], [3.85, 6.738, 8.572], [2.888, 14.438, 7.351], [2.888, 2.888, 7.351], [2.888, 8.663, 7.351], [5.775, 17.325, 7.35], [5.775, 5.775, 7.35], [5.775, 11.55, 7.35], [1.92, 12.518, 6.147], [1.92, 0.968, 6.147], [1.92, 6.743, 6.147], [4.807, 13.47, 6.148], [4.807, 1.92, 6.148], [4.807, 7.695, 6.148], [3.855, 16.358, 6.148], [3.855, 4.808, 6.148], [3.855, 10.583, 6.148], [0.967, 15.405, 6.148], [0.967, 3.854, 6.148], [0.967, 9.63, 6.148], [5.775, 17.325, 5.5], [5.775, 5.774, 5.5], [5.775, 11.55, 5.5], [2.887, 14.438, 5.5], [2.887, 2.888, 5.5], [2.887, 8.663, 5.5], [6.598, 3.645, 15.718], [9.396, 3.716, 15.826], [8.165, 6.155, 15.769], [5.794, 8.648, 15.792], [11.106, 6.012, 15.486], [8.691, 8.731, 15.354], [6.034, 11.339, 15.461], [5.008, 13.836, 15.725], [8.933, 11.352, 15.806], [7.94, 13.887, 15.753], [6.41, 16.244, 15.819], [5.125, 1.354, 15.807], [9.362, 16.279, 15.726], [8.008, 1.283, 15.771], [3.702, 2.242, 18.252], [6.599, 2.251, 18.228], [5.343, 4.741, 18.179], [4.142, 7.225, 17.979], [8.215, 4.757, 18.257], [7.009, 7.254, 18.152], [5.795, 9.729, 18.276], [4.587, 12.176, 18.137], [8.691, 9.663, 18.146], [7.452, 12.132, 18.14], [6.261, 14.609, 18.226], [4.966, 17.09, 18.229], [9.157, 14.645, 18.212], [7.856, 17.088, 18.226], [3.531, 0.61, 20.6], [6.419, 0.61, 20.6], [5.182, 3.085, 20.6], [3.944, 5.56, 20.6], [8.069, 3.085, 20.6], [6.832, 5.56, 20.6], [5.594, 8.035, 20.6], [4.356, 10.51, 20.6], [8.482, 8.035, 20.6], [7.244, 10.51, 20.6], [6.006, 12.985, 20.6], [4.769, 15.46, 20.6], [8.894, 12.985, 20.6], [7.657, 15.46, 20.6], [3.806, 3.91, 22.967], [6.694, 3.91, 22.967], [5.456, 6.385, 22.967], [4.219, 8.86, 22.967], [8.344, 6.385, 22.967], [7.107, 8.86, 22.967], [5.869, 11.335, 22.967], [4.632, 13.81, 22.967], [8.757, 11.335, 22.967], [7.519, 13.81, 22.967], [6.282, 16.285, 22.967], [5.044, 1.434, 22.967], [9.169, 16.285, 22.967], [7.932, 1.434, 22.967]]}, "work_of_adhesion_is_capped": "The calculated work to part is larger than the metal's own work of cohesion, so the work of adhesion is the latter. The work to part is the interface's, and a margin of under about 0.1 J/m² doesn't settle which would break first.", "notes_on_the_results": {"warnings": ["The first layer's atoms have moved sideways against one another by 1.1 Å in rms, so that layer has turned or rearranged under the rest of the film, and the results are for that structure. In PET-MAD this placing takes 3.35 J/m² to part, against a median of 3.35 for all 16."]}, "run_times": ["search of a film's placings with PET-MAD (128 atoms): 109 s on 16 vCPUs (AMD EPYC).", "r²SCAN+rVV10 relaxation of a slab, 5 runs (56 to 128 atoms): 152 to 1,597 s each on 16 vCPUs (Intel Xeon)."]}